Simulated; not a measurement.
{"formula": "TiFe", "space_group": "Pm-3m", "property": "magnetic ground state among collinear orders", "method": {"name": "r²SCAN", "program": "dft", "known_error": "On metals of V to Ni other than oxides and halides in our tests, it told rightly whether a magnet has a net moment or is an antiferromagnet in 82 of 96, made strong magnets' net moments 14% too large on average, and gave moments to 13 of 22 that have no magnetic order. Its competing phases and elements may have used any of our builds. Put on one zero, their energies agreed within 0.13 meV per atom in nine of ten, but about one magnetic run in fifty ended in another state."}, "values": {"magnetic_order": "none", "kind_of_order_is_decided_in_this_method": true, "net_moment_μB_per_formula_unit": 0.0}, "structure": {"cell": {"a": 2.938}, "sites": [["Ti", "1a", 0, 0, 0], ["Fe", "1b", 0.5, 0.5, 0.5]], "relaxed_in": "r²SCAN", "starting_structure": "a guess, made by putting other elements into another crystal's structure, and relaxing or resizing it with learned potentials"}, "measured": ["Measurements find no magnetic order (quoted by Köble, thesis, 2001)."], "ground_state": {"method": "r²SCAN", "program": "dft", "energy_above_hull_meV_per_atom": 0}, "notes_on_the_results": {"notes": ["The crystal's relaxation began in space group Cmcm with 4 atoms in the primitive cell, and ended within 0.03 Å of the higher symmetry of space group Pm-3m.", "This is the lowest state found from ten collinear starts. With the two compared states relaxed and with the full k-points, the best magnetic state is ferrimagnetic, with moments of up to 1.8 μB, and lies 38 meV per Fe higher."]}}